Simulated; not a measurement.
{"film": "amorphous InGaZnO₄ of low density (5.24 g/cm³)", "defect": "an oxygen vacancy", "method": "Plane-wave PAW DFT in VASP 6.6.1, with the potentials In_d, Ga_d_GW, Zn, O and H, at 450 eV, in a periodic amorphous cell of about 72 metal atoms, made self-consistent at the one k-point (¼, ¼, ¼). Each run begins with a rough one in PBEsol, which in a charged cell gives a BRMIX warning, as it starts from neutral atoms. Every run is a single point at a structure that r²SCAN relaxed in our DFT code, in a cell that a learned potential had quenched. A defect's structure is a minimum from a search about one site. It needn't be the lowest there, nor its charge the stable one. The cell has one defect for about 100 O, and a uniform background cancels any charge. Its O are matched to the perfect film's by the least movement, which also names any vacant site, and a distance from the defect is from the nearest of that site and its H. r²SCAN and LAK are meta-GGAs, and HSE06 is a screened hybrid. A hyperfine coupling, as ESR or ENDOR sees it, is between the cell's one unpaired electron and a nucleus, with the atoms at rest, scalar relativity and no spin–orbit coupling. It has an isotropic (Fermi contact) part and a dipolar one, and its principal values include both. The core's polarisation is included for O, and left out for the metals. The nuclear g-factors are 5.586 for ¹H, −0.758 for ¹⁷O, 1.231 for ¹¹⁵In, 1.344 for ⁶⁹Ga and 0.350 for ⁶⁷Zn, from PySCF's table. An atom's spin is that within its own sphere, so the atoms' spins add up to less than one, and H's small sphere holds only about 37% of a neutral H atom's. The spread is the share of the atoms over which the spin lies, by the participation ratio of their spins' sizes. The pattern's standard deviation is that in field of all the ESR lines together, resolved splittings included, from the couplings of all the cell's In, Ga and H, taken as those isotopes, over all directions, at a g of 2 and in a much greater field. It isn't one line's width, and where one nucleus gives most of it, ESR may see separate lines. In, Ga and Zn count as bonded to O within 2.65, 2.35 and 2.5 Å, and to H within 2.45, 2.2 and 2.25, and H to O within 1.3.", "film's_making": "The film is modelled by 8 cubic, periodic and stoichiometric cells of 168 atoms, with no surface and no hydrogen of their own. A learned potential cooled each from a melt, at 10 K/ps from 1,900 to 700 K, in a swollen box that it then released, which left it less dense, with wider voids. r²SCAN relaxed the cells to zero pressure, though a cube keeps a shear stress of about 1 GPa, and aged them: it put a vacancy (neutral, and +2) or a proton at each O, or a hydride beside each metal atom, relaxed, undid that and relaxed again, and kept any form that was over 0.04 eV lower with no O–O or metal–metal bond. A wider search can still find lower ones. A sputtered or ALD film isn't made so, and its structure may differ.", "known_errors": "Such a form is almost never the stable one, and many sites have none. Of about 2,100, 99% lay over the mean of the two neighbouring charges in HSE06, and a neutral H atom by 1.7 to 3.2 eV. In eight small radicals in r²SCAN, each element's largest principal values were on average within 3% of those of PySCF with all electrons. In another, whose spin lies in a p orbital of O, r²SCAN's isotropic part there was 50% too large, and HSE06's 4%. At a Zn with spin in its d shell, the core's term that is left out can exceed the isotropic coupling. In six defects' cells in r²SCAN, four k-points moved the largest isotropic coupling by at most 3%, though in three the gap closed, so a larger cell, which wasn't tried, might not hold the electron so. LAK's and HSE06's values are at r²SCAN's structure, and would differ at their own. No second code has repeated a film.", "lab_check": "Against the largest principal values at ten nuclei, of interstitial Zn in ZnSe, H in CaF₂, muonium in MgO and the radicals ZnH, GaO and InO, HSE06's median miss was 5%, with eight within 30%, which passes our bars of 15% and three quarters. r²SCAN's was 5%, and LAK's 6%. But the only Ga and In among them, in GaO and InO, were 46 and 68% too small in HSE06, 30 and 44% in r²SCAN, and 10 and 12% in LAK. We found no measured coupling of a vacancy, or in a film.", "series": "Hyperfine couplings: oxygen vacancies in amorphous InGaZnO₄ of low density (5.24 g/cm³)", "cell": {"name": "cell 3, site 140", "atoms_with_no_defect": "In24 Ga24 Zn24 O96", "side_Å": 13.47, "film's_density_g/cm³": 5.24}, "charge": "+1", "metals_about_the_vacant_site_in_the_perfect_film": "Ga2Zn", "atoms_within_4_Å_of_the_defect_or_described_below,_by_their_numbers_in_this_cell,_xyz_in_Å": "the vacant site: 0.00 0.00 0.00; Ga 34: -0.82 1.18 1.12; Ga 46: 0.64 -1.46 0.91; O 133: -1.09 -0.66 1.54; Zn 70: 1.51 1.43 -0.32; O 158: 1.89 -0.05 1.13; O 159: 1.12 -2.11 -0.72; O 105: 1.81 0.65 -2.02; Zn 49: 1.19 -1.09 -2.40; O 117: 0.24 1.75 2.63; O 140: -2.41 1.99 1.37; O 93: 1.59 3.19 0.28; O 144: 0.84 -2.55 2.38; Zn 51: 1.82 0.57 3.11; Ga 40: -2.23 -0.76 3.10; In 14: 2.75 1.89 -3.38", "about_this_form": ["This form is a minimum in r²SCAN, but not in HSE06. Relaxing it in HSE06 in our DFT code led to another structure, with a move of 0.7 Å and a formation energy about 0.1 eV lower. All values here, HSE06's included, are at r²SCAN's structure.", "A wider search in r²SCAN has since found a lower form at this site and charge."], "electrons": "one more than O²⁻, OH⁻, H⁻ and H₂ need", "spin's_spread": {"r²SCAN": 0.032, "LAK": 0.033, "HSE06": 0.029}, "atom_with_the_most_spin_in_its_sphere": {"r²SCAN": "Ga 34", "LAK": "Ga 34", "HSE06": "Ga 34"}, "nuclei,_which_are_any_H_and_the_atoms_with_the_most_spin_or_contact_density": [{"nucleus": "⁶⁹Ga of atom 34", "neighbours": "O at 1.81, 1.91 and 1.92 Å; nearest metal Zn at 2.75 Å", "from_the_defect_Å": 1.82, "in_the_perfect_film": "O at 1.82, 1.82, 1.85 and 1.95 Å; nearest metal Ga at 3.03 Å", "moved_from_there_Å": 0.65, "spin_in_s,_p_and_d": {"r²SCAN": "0.129 0.123 0.003", "LAK": "0.132 0.120 0.002", "HSE06": "0.136 0.127 0.006"}, "isotropic_coupling_MHz": {"r²SCAN": 2490, "LAK": 2589, "HSE06": 2597}, "principal_values_MHz": {"r²SCAN": [2412, 2413, 2644], "LAK": [2508, 2509, 2751], "HSE06": [2516, 2517, 2759]}}, {"nucleus": "¹⁷O of atom 93", "neighbours_(and_how_many_O_each_metal_has)": "Zn at 1.86 Å (3 O), Zn at 1.92 Å (4 O), In at 2.11 Å (5 O)", "from_the_defect_Å": 3.58, "in_the_perfect_film": "Zn at 1.86 Å (4 O), Zn at 1.91 Å (4 O), In at 2.11 Å (5 O)", "moved_from_there_Å": 0.48, "spin_in_s,_p_and_d": {"r²SCAN": "0.004 0.061 0.000", "LAK": "0.004 0.062 0.000", "HSE06": "0.004 0.054 0.000"}, "isotropic_coupling_MHz": {"r²SCAN": -33.4, "LAK": -36.7, "HSE06": -32.3}, "principal_values_MHz": {"r²SCAN": [-21.4, -21.8, -57.1], "LAK": [-25.3, -25.5, -59.2], "HSE06": [-21.4, -21.8, -53.8]}}, {"nucleus": "¹⁷O of atom 140", "neighbours_(and_how_many_O_each_metal_has)": "Ga at 1.81 Å (3 O), Ga at 1.86 Å (4 O), Zn at 2.13 Å (4 O)", "from_the_defect_Å": 3.41, "in_the_perfect_film": "Ga at 1.82 Å (4 O), Ga at 1.84 Å (4 O), Zn at 2.14 Å (4 O)", "moved_from_there_Å": 0.14, "spin_in_s,_p_and_d": {"r²SCAN": "0.004 0.056 0.000", "LAK": "0.004 0.063 0.000", "HSE06": "0.004 0.054 0.000"}, "isotropic_coupling_MHz": {"r²SCAN": -33.1, "LAK": -35.8, "HSE06": -31.3}, "principal_values_MHz": {"r²SCAN": [-21.2, -21.6, -56.5], "LAK": [-23.5, -24.0, -59.8], "HSE06": [-19.6, -20.1, -54.1]}}, {"nucleus": "⁶⁷Zn of atom 70", "neighbours": "O at 1.86, 1.90 and 2.11 Å; nearest metal Ga at 2.75 Å", "from_the_defect_Å": 2.11, "in_the_perfect_film": "O at 1.86, 1.93, 2.03 and 2.12 Å; nearest metal Ga at 2.77 Å", "moved_from_there_Å": 0.37, "spin_in_s,_p_and_d": {"r²SCAN": "0.004 0.024 0.025", "LAK": "0.003 0.024 0.025", "HSE06": "0.007 0.026 0.022"}, "isotropic_coupling_MHz": {"r²SCAN": 15.5, "LAK": 8.7, "HSE06": 24.9}, "principal_values_MHz": {"r²SCAN": [5.7, 10.6, 30.1], "LAK": [-1.4, 3.5, 23.9], "HSE06": [15.6, 19.6, 39.5]}}, {"nucleus": "⁶⁹Ga of atom 40", "neighbours": "O at 1.84, 1.87, 1.88 and 1.94 Å; nearest metal Zn at 3.05 Å", "from_the_defect_Å": 3.89, "in_the_perfect_film": "O at 1.79, 1.82, 1.84 and 1.86 Å; nearest metal In at 2.99 Å", "moved_from_there_Å": 0.72, "spin_in_s,_p_and_d": {"r²SCAN": "0.005 0.004 0.001", "LAK": "0.004 0.004 0.001", "HSE06": "0.004 0.004 0.001"}, "isotropic_coupling_MHz": {"r²SCAN": 90.6, "LAK": 81.4, "HSE06": 77.4}, "principal_values_MHz": {"r²SCAN": [87.3, 87.6, 97.0], "LAK": [77.8, 78.1, 88.2], "HSE06": [74.1, 74.5, 83.7]}}, {"nucleus": "¹¹⁵In of atom 14", "neighbours": "O at 2.07, 2.13, 2.15, 2.16 and 2.21 Å; nearest metal Ga at 3.18 Å", "from_the_defect_Å": 4.75, "in_the_perfect_film": "O at 2.05, 2.11, 2.12, 2.16 and 2.28 Å; nearest metal Ga at 3.16 Å", "moved_from_there_Å": 0.1, "spin_in_s,_p_and_d": {"r²SCAN": "0.002 0.001 0.000", "LAK": "0.002 0.001 0.000", "HSE06": "0.002 0.001 0.000"}, "isotropic_coupling_MHz": {"r²SCAN": 69.0, "LAK": 56.2, "HSE06": 56.6}, "principal_values_MHz": {"r²SCAN": [67.8, 68.0, 71.2], "LAK": [54.8, 55.0, 58.6], "HSE06": [55.5, 55.6, 58.7]}}], "ESR_pattern's_standard_deviation_mT": {"whole": {"r²SCAN": 100.2, "LAK": 103.9, "HSE06": 104.3}, "without_the_nucleus_that_adds_most": {"r²SCAN": 11.1, "LAK": 9.4, "HSE06": 9.5}}, "run_times": ["r²SCAN single point with spin, and hyperfine couplings, in VASP (167 atoms): 3,521 s on 16 vCPUs (AMD EPYC).", "LAK single point with spin, and hyperfine couplings, in VASP (167 atoms): 2,364 s on 16 vCPUs (AMD EPYC).", "HSE06 single point with spin, and hyperfine couplings, in VASP (167 atoms): 3,656 s on 32 vCPUs (Intel Xeon)."]}